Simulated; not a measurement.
{"formula": "GdInI", "space_group": "P-3m1", "property": "Mössbauer parameters", "of": {"nucleus": "155Gd"}, "method": {"name": "r²SCAN+rVV10", "program": "dft", "known_error": "In our tests its isomer shifts missed 17 measured ones by 0.02 mm/s on average, of a range of 0.7."}, "notes": ["The parameters are for atoms at rest. Velocities are for the γ ray of 86.5 keV. The coupling is eQVzz, for the ground level's tabulated quadrupole moment Q of +1270 mb (Stone, IAEA, INDC(NDS)-0833, 2021).", "The isomer shift is against a source in SmPd₃, from the density at the nucleus by a straight line that is fitted to the measured shifts of 17 sites. Thirteen of those sites are in closely related silicides, and none is in an oxide. In our tests on three metals, Vzz was 0.4 to 1.6 times the measured one.", "Spin–orbit coupling is left out, which can move the gradients at and beside Gd, In and I. In our tests it moved some heavy elements' by next to nothing, and Bi's in Bi₂Se₃ by over half.", "The gradients are those of the magnetic state, whose order, uneven filling of the orbitals or slight distortion can give a site a gradient or an asymmetry that the structure's symmetry forbids.", "The remaining notes are on the crystal's structure and ground state.", "r²SCAN+rVV10 can choose the wrong magnetic order, or give one to a crystal that really has none."], "caution": "The crystal's structure or ground state is in some doubt; see the notes after the results.", "values": {"sites": {"Gd": {"isomer_shift_mm_per_s": 0.65, "quadrupole_coupling_mm_per_s": 1.19, "Vzz_1e21_V_per_m2": 2.7, "asymmetry": 0.07, "Vzz_axis": "along c"}}}, "structure": {"cell": {"a": 4.495, "c": 11.423}, "sites": [["Gd", "2c", 0, 0, 0.1898], ["In", "2d", "1/3", "2/3", 0.0421], ["I", "2d", "1/3", "2/3", 0.6453]], "relaxed_in": "r²SCAN+rVV10", "starting_structure": "a calculated one, made by putting other elements into a structure from the Materials Project or the Crystallography Open Database and relaxing it with the learned potential PET-OMat"}, "ground_state": {"method": "r²SCAN+rVV10", "program": "dft", "energy_above_hull_meV_per_atom": 33, "magnetic_order": "antiferromagnetic"}, "notes_on_the_results": {"notes": ["No hyperfine field is given, since in our tests at Eu and Gd its contact part was 3 to 8 times the whole measured field.", "The remaining notes are on the crystal's structure and ground state.", "A non-collinear magnetic order, of which none was calculated, is likely to be lower.", "In r²SCAN+rVV10, a gap as narrow as this crystal's is often half the real one, or less."]}, "run_times": {"this_property": ["r²SCAN+rVV10 single point with electric field gradients (12 atoms, 288 k-points, spin-polarised): 1.8 min on 16 vCPUs (Intel Xeon)."]}}